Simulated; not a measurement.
{"formula": "Ta", "space_group": "Im-3m", "property": "dilute substitutional solute", "of": {"solute": "Ag"}, "method": {"name": "r²SCAN supercell, relaxed in a fixed cell and corrected for its strain", "program": "dft", "known_error": "In pure non-magnetic metals, plain r²SCAN missed 22 measured heats of solution by 0.13 eV on average and up to 0.5, 32 changes of volume by 0.6 Å³ and up to 3.8, with transition metals' the worst, and 18 bindings with a vacancy by 0.07 eV and up to 0.2, and all three heats at saturation were 0.3 to 0.7 eV too high."}, "notes": ["One atom of Ag took the place of one of Ta in a supercell of 54 atoms that repeats every 9.9 Å, and the atoms were relaxed in the fixed cell.", "No site between the atoms was calculated. Each relaxation kept its starting symmetry, so a lower form with less would have been missed. Zero-point motion and the entropy of vibrations are left out.", "The values leave out spin–orbit coupling.", "The remaining notes are on the crystal's structure and ground state.", "A real form can lie above another if it is made at high pressure or temperature. DFT can also misrank two forms, as r²SCAN puts rutile above anatase, and hcp Co above bcc."], "caution": "The crystal's structure or ground state is in some doubt; see the notes after the results.", "values": {"replaces": "Ta", "heat_of_solution_from_its_element_eV": 0.82, "heat_of_solution_at_saturation_eV": 0.82, "change_of_volume_Å3_per_solute_atom": -1.4, "strongest_binding_with_a_neighbouring_vacancy_eV": 0.34}, "structure": {"cell": {"a": 3.305}, "sites": [["Ta", "2a", 0, 0, 0]], "relaxed_in": "r²SCAN", "starting_structure": "a measured one from the Crystallography Open Database"}, "ground_state": {"method": "r²SCAN", "program": "dft", "energy_above_hull_meV_per_atom": 9, "magnetic_order": "none"}, "notes_on_the_results": {"notes": ["Its heat of solution is 0.82 eV, counted from fcc Ag (space group Fm-3m). None of the compounds of Ag that were calculated would form first, so the heat at saturation is the same. The higher that is, the less dissolves.", "Relaxing moves the nearest atoms: 14 Ta by 0.04 Å outwards on average. By the cell's stress and the host's bulk modulus, each atom of Ag would shrink the crystal by 1.4 Å³, or 8% of a mean atom's volume. The Ag has next to no moment.", "Its binding energy with a vacancy of Ta at 3.30 Å is 0.34 eV, so they attract. There the Ag moves 0.05 Å away from the empty site. With other neighbours it is 0.07 eV for Ta at 2.86 Å. Each is counted from the solute and the vacancy in cells of their own, with every cell corrected for its strain.", "The remaining notes are on the crystal's structure and ground state.", "The crystal lies 9 meV per atom above another structure of this formula, a measured one (COD 2105715) in space group P-42_1m."]}, "run_times": {"this_property": ["Choice of a supercell: 4 s on 16 vCPUs (Intel Xeon).", "r²SCAN single point, 3 runs (1 atom, 6,912 k-points): 4 to 5 s each on 4 vCPUs (AMD EPYC), summing to 14 s.", "r²SCAN single point, 8 runs: from 24 s (54 atoms, 3×3×3 k-mesh, spin-polarised) to 1.8 min (53 atoms, 128 k-points) on 16 vCPUs (AMD EPYC), summing to 7.2 min.", "r²SCAN relaxation in a fixed cell, 8 runs (3×3×3 k-mesh): from 13 s (54 atoms, 3 steps) to 69 s (53 atoms, 7 steps) on 16 vCPUs (AMD EPYC), summing to 5.0 min.", "Together these used 3.3 vCPU-hours.", "Its runs, timed or not, include those on the perfect crystal, but not any shared ones behind its elements' energies and its competing phases."]}}